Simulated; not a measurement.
{"formula": "MnNi", "space_group": "Pm-3m", "property": "surface energy and work function", "of": {"face": "(1 0 0)", "terminations": ["Mn, with Ni at 1.46 Å beneath it as cut", "Ni, with Mn at 1.46 Å beneath it as cut"]}, "method": {"name": "r²SCAN on a slab", "program": "dft", "known_error": "In our r²SCAN tests on four faces of Fe and Ni, work functions were 0.25 to 1.0 eV too low, and Fe's mean surface energy matched measurement; other magnets' are untested."}, "notes": ["The slab was started in the crystal's magnetic order, and no other was tried at the face.", "The surface stress is rough: in our test on one face of a metal, it went from 0.8 to 1.9 N/m with the mesh and the thickness.", "The moments are sizes, for each element's outermost atoms, however deep those lie. Each is within a sphere whose radius is about 0.4 of its atom's shortest bond, so a change in that bond at the face changes the value by that alone.", "The cut breaks 46.9 Mn–Ni (2.53 Å), 11.7 Mn–Mn (2.92 Å) and 11.7 Ni–Ni (2.92 Å) bonds per nm², for the two new faces together.", "The slab's two sides differ, so its energy and stress are their means, and any pair of numbers is in the order of the terminations.", "The slab is bare and stoichiometric. A learned potential (PET-OMat) chose its cut and starting positions, from which r²SCAN relaxed it, with its middle held. A reconstruction may have been missed, and no other thickness was tried.", "The remaining notes are on the crystal's structure and ground state.", "r²SCAN can give a metal moments that are too large, or that the real one lacks, and can choose the wrong order.", "r²SCAN's large moments on Mn made several metals' volumes over 5% too large in our tests."], "structure": {"cell": {"a": 2.921}, "sites": [["Mn", "1a", 0, 0, 0], ["Ni", "1b", 0.5, 0.5, 0.5]], "relaxed_in": "r²SCAN", "starting_structure": "a calculated one from the Materials Project", "slab": {"atoms": 10, "thickness_A": 14.6, "surface_cell": {"a": 2.92, "b": 2.92, "gamma": 90.0}}}, "values": {"mean_surface_energy_J_per_m2": 2.16, "work_function_eV": [3.39, 3.95], "mean_tensile_surface_stress_averaged_over_directions_N_per_m": 1.4, "outer_atoms_move_out_from_slab_middle_A": [{"Mn": -0.01}, {"Ni": -0.18}], "moment_within_spheres_of_topmost_atoms_μB": [{"Mn": 4.08, "Ni": 0.98}, {"Mn": 3.59, "Ni": 1.03}], "their_moment_within_spheres_in_the_crystal_μB": [{"Mn": 3.78, "Ni": 1.02}, {"Mn": 3.78, "Ni": 1.02}]}, "ground_state": {"method": "r²SCAN", "program": "dft", "energy_above_hull_meV_per_atom": 0, "magnetic_order": "ferromagnetic"}, "run_times": {"this_property": ["The learned potential PET-OMat, first guess at the structure, which DFT may not use (2 atoms): 7 s on 4 vCPUs (Intel Xeon).", "The learned potential PET-OMat, screening and relaxations of candidate slabs, 3 runs (at most 96 atoms): from 18 s to 31 s (both of those: 1 face) on 16 vCPUs, summing to 74 s.", "r²SCAN relaxation in a fixed cell, 4 runs (spin-polarised, cell with vacuum): from 51 s (10 atoms, 169 k-points, 3 steps) to 5.2 min (28 atoms, 54 k-points, 4 steps) on 16 vCPUs (AMD EPYC), summing to 9.1 min.", "r²SCAN single point, 4 runs (spin-polarised, cell with vacuum): from 46 s (10 atoms, 361 k-points) to 9.5 min (28 atoms, 112 k-points) on 16 vCPUs, summing to 14 min.", "r²SCAN single point, 4 runs (spin-polarised): from 17 s (2 atoms, 8,303 k-points) to 4.4 min (4 atoms, 4,368 k-points) on 4 vCPUs (AMD EPYC), summing to 6.3 min.", "Together these used 6.9 vCPU-hours.", "These runs were for 4 cuts of its faces together."]}}